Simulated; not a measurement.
{"formula": "BaRuGa3", "space_group": "Cm", "property": "relaxed structure and formation energy", "method": {"name": "r²SCAN", "program": "dft", "known_error": "On alloys and other crystals with few anions or none in our tests, it missed measured formation enthalpies by 0.05 eV per atom and volumes by 1.5% on average. Its competing phases and elements may have used any of our builds. Put on one zero, their energies agreed within 0.13 meV per atom in nine of ten, but about one magnetic run in fifty ended in another state."}, "notes": ["The hull is built from a list of measured and predicted phases of these elements, in the same method. Most of those were relaxed by a learned potential and then loosely by DFT, which in a few left the potential's cell as it was.", "In our tests the cohesive energies of 22 transition metals missed by 0.4 eV per atom on average, and a compound carries its elements' errors in proportion.", "The states at the Fermi level are averaged over about 0.1 eV.", "A label such as Ba1 counts that element's sites, in the structure's order.", "The formation energy is relative to bcc Ba, hcp Ru and α-Ga."], "structure": {"cell": {"a": 11.621, "b": 6.473, "c": 6.998, "beta": 121.57}, "sites": [["Ba", "2a", 0, 0, 0], ["Ba", "2a", 0.2579, 0, 0.6304], ["Ru", "2a", 0.4431, 0, 0.2875], ["Ru", "2a", 0.6164, 0, 0.8028], ["Ga", "2a", 0.5659, 0, 0.0979], ["Ga", "2a", 0.7003, 0, 0.5368], ["Ga", "4b", 0.2753, 0.259, 0.0807], ["Ga", "4b", 0.4713, 0.298, 0.5388]], "relaxed_in": "r²SCAN", "before_relaxation": {"source": "a calculated one from the Alexandria database", "space_group": "Cm", "cell": {"a": 11.578, "b": 6.539, "c": 7.085, "beta": 121.55}, "sites": [["Ba", "2a", 0, 0, 0], ["Ba", "2a", 0.2451, 0, 0.6328], ["Ru", "2a", 0.4402, 0, 0.2914], ["Ru", "2a", 0.6108, 0, 0.8002], ["Ga", "2a", 0.5591, 0, 0.0942], ["Ga", "2a", 0.7012, 0, 0.5384], ["Ga", "4b", 0.2738, 0.263, 0.0824], ["Ga", "4b", 0.4572, 0.2952, 0.5395]]}}, "values": {"formation_energy_eV_per_atom": -0.462, "energy_above_hull_meV_per_atom": 67, "cohesive_energy_eV_per_atom": 3.83, "band_gap_eV": 0.0, "states_at_fermi_level_per_eV_per_atom": 0.13, "unenhanced_sommerfeld_coefficient_mJ_per_K2_per_mol_of_atoms": 0.3, "density_g_per_cm3": 6.63, "volume_Å3_per_atom": 22.42, "magnetic_order": "none", "dimensions_of_bonding": 3, "is_polar": true, "nearest_neighbours_Å": {"Ru–Ga": 2.4, "Ba–Ga": 3.29}, "neighbours": {"Ba1": "9 Ga at 3.29 to 3.39 Å and 1 Ba at 3.82 Å", "Ba2": "9 Ga at 3.30 to 3.48 Å, 1 Ru at 3.68 Å and 1 Ba at 3.82 Å", "Ru1": "6 Ga (3 at 2.40, 2 at 2.51 and 1 at 2.55 Å) and 1 Ru at 3.08 Å", "Ru2": "6 Ga (3 at 2.42, 1 at 2.51 and 2 at 2.59 Å) and 1 Ru at 3.08 Å", "Ga1": "2 Ru at 2.40 and 2.42 Å, 3 Ga (1 at 2.62 and 2 at 2.95 Å) and 3 Ba (2 at 3.31 and 1 at 3.35 Å)", "Ga2": "2 Ru at 2.51 and 2.55 Å, 1 Ga at 2.62 Å and 3 Ba (1 at 3.29 and 2 at 3.30 Å) [2 more Ga at 3.29 Å]", "Ga3": "2 Ru at 2.40 and 2.42 Å (166° apart), 3 Ga (1 at 2.81, 1 at 2.95 and 1 at 3.12 Å) and 3 Ba (1 at 3.33, 1 at 3.39 and 1 at 3.48 Å) [1 more Ga at 3.35 Å]", "Ga4": "2 Ru at 2.51 and 2.59 Å, 2 Ga at 2.62 and 2.81 Å and 3 Ba (1 at 3.31, 1 at 3.33 and 1 at 3.46 Å) [2 more Ga at 3.29 to 3.40 Å]"}, "lowest_mixture_of_other_formulas": [{"formula": "BaGa2", "space_group": "P6/mmm", "share_of_atoms": 0.6, "formation_energy_eV_per_atom": -0.577, "structure_is_from": "the Materials Project"}, {"formula": "RuGa2", "space_group": "Fddd", "share_of_atoms": 0.3, "formation_energy_eV_per_atom": -0.439, "structure_is_from": "the Materials Project"}, {"formula": "Ru", "share_of_atoms": 0.1}], "energy_above_that_mixture_meV_per_atom": 16}, "notes_on_the_results": {"notes": ["DFT reaches this structure both by itself and after a learned potential has taken the relaxation's first steps. No distortion of lower symmetry was looked for, except any that an order of spins or orbitals brings, so the crystal may be unstable against one.", "The crystal lies 67 meV per atom above another structure of this formula, one from Alexandria in space group Pm-3m. That structure has a formation energy of −0.529 eV per atom and 22.6 Å³ per atom, and is listed with 5 atoms in its primitive cell. On its own mesh of k-points, that structure's gap is zero in r²SCAN.", "No moments survive from a start with parallel spins.", "It has no gap, as the valence and conduction bands overlap, by at least 0.36 eV."]}, "run_times": {"relaxation_and_ground_state": ["The learned potential PET-MAD, first guess at the structure, which DFT may not use (10 atoms): 8 s on 4 vCPUs (AMD EPYC).", "r²SCAN single point, 3 runs (10 atoms): from 37 s to 45 s (both of those: 48 k-points, spin-polarised) on 4 vCPUs (Intel Xeon), summing to 2.1 min.", "r²SCAN single point, 2 runs (10 atoms): 15 s (144 k-points, spin-polarised, light settings) and 24 s (384 k-points) on 16 vCPUs (Intel Xeon).", "r²SCAN relaxation, 2 runs (10 atoms): 16 s (4×4×4 k-mesh, 6 steps) and 42 s (180 k-points, 9 steps) on 16 vCPUs (Intel Xeon).", "r²SCAN single point with band energies, 2 runs (10 atoms, 192 k-points): 12 s (bands at 32 k-points) and 45 s (bands at 271 k-points) on 16 vCPUs (Intel Xeon).", "r²SCAN single point with band energies (10 atoms, 192 k-points, bands at 22 k-points): 49 s on 4 vCPUs (Intel Xeon).", "Together these used 53 vCPU-minutes."]}}